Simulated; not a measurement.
{"property": "local vibrational modes of a defect", "host": "bulk 2H-MoS₂", "formula": "MoS2", "defect": "C on a site of S paired with C on a site of S", "symbol": "C_S–C_S", "charge": "0", "space_group_of_the_host": "P6_3/mmc", "series": ["Local modes of C on a site of S paired with another defect, in bulk 2H-MoS₂", "Local modes of C_S–C_S in bulk 2H-MoS₂, by charge", "Local modes of C_S–C_S(0) across hosts"], "method": "Every value is calculated by DFT, and not measured, in the plane-wave PAW program VASP 6.6.1, and is in the meta-GGA r²SCAN unless it's under another method's name. The cell has 72 sites, on the measured lattice (Physical Review B 65, 0921051, 2002), with one mean-value k-point, a cutoff of 500 eV and the PAW files C_GW_new, Mo_sv_GW and S_GW. Each run began with a rough one in PBEsol. The form and spin that it starts from were the lowest at this charge in HSE06, in a search of many sites, shapes and spins in our DFT code, on an earlier build, in which this charge is stable for some Fermi levels. That leaves out states whose carrier spreads into the host's bands. Such a search misses a lower form in about 4% of cases. r²SCAN relaxed that start, and moved each light atom (C#2 and C#1) by ±0.02 Å along three axes. The other force constants began as the perfect supercell's in r²SCAN, with guessed springs for new bonds. Those that a local mode needs were then calculated, by further moves along it, until at least 95% of it lay along calculated moves. That analysis is by our own code. To compare methods, the screened hybrid HSE06 and the GGAs PBEsol and RPBE were each set to relax the defect in that cell, and to move it there along the highest of those modes, up to three (only the highest of a degenerate set), allowing for a small change in their shape. All keep that one lattice. Each method's own would change its values. There is no dispersion term, spin–orbit coupling, temperature or zero-point expansion of the lattice.", "lab_check": "For modes of heavier atoms, r²SCAN passed a check against 45 measured lines in semiconductors, with none in an oxide. It found no mode for one. Its harmonic values of the rest were 2.0% off on average and 9% at worst, and its changes between defects in one host were 8% off, with the right sign in 269 of the 270 that were over 3%. HSE06 was about 2% off, and PBEsol and RPBE 3 to 4% too low. Over both H and heavier atoms, 45 isotope shifts were 4.6% off. Most of the measured lines were read in abstracts, reviews and tables, and no mode in a gap of the host's bands was among them.", "known_error": "In 95 defects in oxides, nitrides and other crystals with wide gaps, a cell of about twice this size changed local modes by 0.5% on average and 2.6% at most, but for one that relaxed otherwise. A 2×2×2 k-mesh changed those of about 120 defects by 0.2% on average and 3% at most. Harder PAW files at 950 eV changed 115 defects' modes by 0.5% on average and 7% at most. Moving every atom changed three defects' by at most 0.2%. A mode near a band's edge can count as local in one cell and not in another, and one can be missed if it's weakly localised, above all in a gap, or if it lies mostly on a displaced neighbour. Under 1,000 cm⁻¹ HSE06's values, which come from its forces, are now and then rough. ", "definitions": "A local mode here lies outside the perfect crystal's phonon bands (over 1% above their top, or in a gap and 2.5% clear of them), and has at least 30% of its kinetic energy on the light atoms and their neighbours. The defect's other atoms may have modes of their own, which are given apart, and only where they were calculated and lie over 2% above the bands. The point group is that of the atoms within about 3 Å of the defect, to 0.05 Å. Modes that it makes degenerate are given as one, at their mean, since the cell's shape and its k-points can split them, and can lower the point group too. Wavenumbers are harmonic unless they're called anharmonic, and are for each element's commonest isotope. Whether a mode shows in infrared absorption or Raman scattering isn't calculated. A light atom's force constants and own wavenumbers are with every other atom held, along its three principal axes, and aren't lines of a spectrum. Its quartiles are those of the wavenumbers among which its kinetic energy along that axis is shared once all atoms move. Inside the host's bands these are rough, since they rest mostly on the perfect crystal's force constants, and are no sharp lines. A small v is a vacancy.", "structure_in_r²SCAN": {"shape": "One C lies 0.70 Å from a 3-fold site of S, with 1 C at 1.71 Å and 3 Mo at 2.02 Å. One C lies 0.70 Å from a 3-fold site of S, with 1 C at 1.71 Å and 3 Mo at 2.02 Å. Those two atoms are 1.71 Å apart.", "point_group": "D3h", "atoms_Å": {"C#1": "0.000 0.000 0.000", "C#2": "0.000 0.000 1.708", "Mo#3": "-1.588 0.918 0.854", "Mo#4": "1.588 0.917 0.854", "Mo#5": "-0.001 -1.835 0.855"}, "largest_force_left_eV/Å": 0.008}, "electrons_in_r²SCAN": {"net_spin_μB": 0, "least_gap_within_one_spin_at_the_k_point_eV": 0.59, "energies_of_other_net_spins_above_it_unrelaxed_eV": {"2 μB": 0.47}}, "top_of_the_host's_phonon_bands_in_r²SCAN": "476 cm⁻¹, from the force constants of a perfect cell of 120 sites. Those lack the long-range field of the longest longitudinal optical waves, which may lie higher, or in a gap. Without that field a gap among the optical bands can also close, and a mode in it then isn't listed.", "local_modes": [{"r²SCAN_wavenumber_cm⁻¹": 712, "degeneracy": 1, "lies": "50% above the host's phonon bands", "motion": "It's shared by C#1 and C#2.", "shares_of_its_kinetic_energy": {"C#1": 0.47, "C#2": 0.47, "Mo#5": 0.02}, "moves_for_a_longest_of_1": {"C#1": "0.02 0.06 -1.00", "C#2": "0.02 0.06 1.00", "Mo#3": "-0.06 0.03 0.00", "Mo#4": "0.06 0.03 0.00", "Mo#5": "0.00 -0.08 0.00"}, "changes_of_bonds_with_those_moves": {"C#1–C#2": 2.0, "C#2–Mo#5": 0.54, "C#2–Mo#4": 0.44, "C#2–Mo#3": 0.47, "C#1–Mo#4": 0.44, "C#1–Mo#3": 0.47, "C#1–Mo#5": 0.55}, "direction_of_C#2's_move": "3° from the c axis", "isotopes_in_r²SCAN": [{"change": "¹³C in place of ¹²C at C#2 and C#1", "wavenumber_cm⁻¹": 686, "shift_cm⁻¹": -26.3}], "by_method_cm⁻¹": {"r²SCAN": 712, "HSE06": 731, "PBEsol": 717, "RPBE": 690}, "methods'_range_as_%_of_their_mean": 5.9}, {"r²SCAN_wavenumber_cm⁻¹": 702, "degeneracy": 2, "split_in_this_cell_into_cm⁻¹": [704, 699], "lies": "48% above the host's phonon bands", "motion": "It's shared by C#1 and C#2.", "shares_of_its_kinetic_energy": {"C#1": 0.45, "C#2": 0.45, "Mo#4": 0.03, "Mo#3": 0.03, "Mo#5": 0.03}, "isotopes_in_r²SCAN": [{"change": "¹³C in place of ¹²C at C#2 and C#1", "wavenumber_cm⁻¹": 677, "shift_cm⁻¹": -24.7}], "by_method_cm⁻¹": {"r²SCAN": 704, "HSE06": 708, "PBEsol": 690, "RPBE": 686}, "methods'_range_as_%_of_their_mean": 3.1}, {"r²SCAN_wavenumber_cm⁻¹": 628, "degeneracy": 2, "split_in_this_cell_into_cm⁻¹": [630, 626], "lies": "32% above the host's phonon bands", "motion": "It's shared by C#1 and C#2.", "shares_of_its_kinetic_energy": {"C#2": 0.5, "C#1": 0.49}, "isotopes_in_r²SCAN": [{"change": "¹³C in place of ¹²C at C#2 and C#1", "wavenumber_cm⁻¹": 604, "shift_cm⁻¹": -24.3}], "by_method_cm⁻¹": {"r²SCAN": 630, "HSE06": 632, "PBEsol": 619, "RPBE": 615}, "methods'_range_as_%_of_their_mean": 2.8}, {"r²SCAN_wavenumber_cm⁻¹": 529, "degeneracy": 1, "lies": "11% above the host's phonon bands", "motion": "It's shared by C#1 and C#2.", "shares_of_its_kinetic_energy": {"C#1": 0.38, "C#2": 0.38, "Mo#3": 0.05, "Mo#4": 0.05, "Mo#5": 0.05}, "moves_for_a_longest_of_1": {"C#1": "0.00 -0.01 -1.00", "C#2": "0.00 0.01 -1.00", "Mo#3": "0.00 0.00 0.13", "Mo#4": "0.00 0.00 0.13", "Mo#5": "0.00 0.00 0.13"}, "changes_of_bonds_with_those_moves": {"C#2–Mo#5": -0.47, "C#2–Mo#4": -0.48, "C#2–Mo#3": -0.48, "C#1–Mo#4": 0.49, "C#1–Mo#3": 0.48, "C#1–Mo#5": 0.47}, "direction_of_C#1's_move": "1° from the c axis", "isotopes_in_r²SCAN": [{"change": "¹³C in place of ¹²C at C#2 and C#1", "wavenumber_cm⁻¹": 513, "shift_cm⁻¹": -15.1}]}, {"r²SCAN_wavenumber_cm⁻¹": 273, "degeneracy": 1, "lies": "in the gap between the host's phonon bands, from 241 to 287 cm⁻¹", "motion": "It's mostly a motion of other atoms, with under a tenth of its kinetic energy on C#2 and C#1.", "shares_of_its_kinetic_energy": {"Mo#4": 0.23, "Mo#3": 0.22, "Mo#5": 0.22, "C#1": 0.02, "C#2": 0.02}, "moves_for_a_longest_of_1": {"C#1": "0.00 -0.03 -0.84", "C#2": "0.00 -0.01 0.84", "Mo#3": "0.87 -0.48 0.00", "Mo#4": "-0.87 -0.49 0.00", "Mo#5": "0.01 0.98 0.00"}, "changes_of_bonds_with_those_moves": {"C#1–C#2": 1.68, "C#2–Mo#5": -0.55, "C#2–Mo#4": -0.54, "C#2–Mo#3": -0.54, "C#1–Mo#4": -0.53, "C#1–Mo#3": -0.53, "C#1–Mo#5": -0.56}, "isotopes_in_r²SCAN": [{"change": "¹³C in place of ¹²C at C#2 and C#1", "wavenumber_cm⁻¹": 272, "shift_cm⁻¹": -0.5}]}], "light_atoms_in_r²SCAN": [{"atom": "C#2", "neighbours_Å": {"C#1": 1.708, "Mo#5": 2.023, "Mo#4": 2.023, "Mo#3": 2.024}, "principal_axes": [{"axis": "-0.98 -0.20 0.00", "force_constant_eV/Å²": 18.5, "own_wavenumber_cm⁻¹": 647, "quartiles_cm⁻¹": [630, 630, 700]}, {"axis": "-0.20 0.98 0.01", "force_constant_eV/Å²": 18.3, "own_wavenumber_cm⁻¹": 644, "quartiles_cm⁻¹": [630, 630, 700]}, {"axis": "0.00 -0.01 1.00", "force_constant_eV/Å²": 15.9, "own_wavenumber_cm⁻¹": 600, "quartiles_cm⁻¹": [530, 530, 710]}]}, {"atom": "C#1", "neighbours_Å": {"C#2": 1.708, "Mo#4": 2.023, "Mo#3": 2.023, "Mo#5": 2.024}, "principal_axes": [{"axis": "-1.00 -0.06 0.01", "force_constant_eV/Å²": 18.6, "own_wavenumber_cm⁻¹": 649, "quartiles_cm⁻¹": [630, 630, 700]}, {"axis": "-0.06 1.00 -0.03", "force_constant_eV/Å²": 18.3, "own_wavenumber_cm⁻¹": 643, "quartiles_cm⁻¹": [630, 630, 700]}, {"axis": "0.01 0.03 1.00", "force_constant_eV/Å²": 15.9, "own_wavenumber_cm⁻¹": 600, "quartiles_cm⁻¹": [530, 530, 710]}]}], "bonds_by_method_Å": {"C#1–C#2": {"r²SCAN": 1.708, "HSE06": 1.702, "PBEsol": 1.693, "RPBE": 1.732}}, "host_crystal": {"primitive_cell_Å": ["3.1690 0.0000 0.0000", "-1.5845 2.7444 0.0000", "0.0000 0.0000 12.3240"], "supercell_matrices": {"72 sites": [[2, 4, 0], [2, -2, 0], [-1, 0, -1]]}}, "run_times": ["r²SCAN relaxation, force constants and local modes, in VASP, in the small cell (72 atoms): 4,507 s on 16 vCPUs (AMD EPYC).", "HSE06 relaxation and displacements, in VASP, in the small cell (72 atoms): 6,595 s on 32 vCPUs (AMD EPYC).", "PBEsol relaxation and displacements, in VASP, in the small cell (72 atoms): 866 s on 16 vCPUs (AMD EPYC).", "RPBE relaxation and displacements, in VASP, in the small cell (72 atoms): 693 s on 16 vCPUs (AMD EPYC).", "r²SCAN single point at another spin, in VASP, in the small cell (72 atoms): 258 s on 16 vCPUs (AMD EPYC)."]}